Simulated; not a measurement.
{"formula": "Sr6Bi2O11", "space_group": "P1", "property": "band gap under pressure", "method": {"name": "r²SCAN, from cells of slightly less and more volume with the shape and atoms relaxed, at 0 K", "program": "dft", "known_error": "In our tests of r²SCAN on nine mostly stiff crystals without moments, the gap's dE/d ln V was on average 1.0 eV from the measured one and its dE/dP 7 meV per GPa, though a soft crystal's error per GPa can be many times that."}, "notes": ["The slopes leave out spin–orbit coupling, which can change them.", "The remaining notes are on the crystal's structure and ground state.", "The gap in r²SCAN is typically 20 to 30% too narrow, by our tests."], "structure": {"cell": {"a": 6.062, "b": 6.078, "c": 19.614, "alpha": 81.72, "beta": 82.38, "gamma": 60.26}, "sites": [["Sr", "1a", 0, 0, 0], ["Sr", "1a", 0.0226, 0.0851, 0.8166], ["Sr", "1a", 0.1755, 0.2592, 0.4023], ["Sr", "1a", 0.2254, 0.3612, 0.2188], ["Sr", "1a", 0.3082, 0.315, 0.0292], ["Sr", "1a", 0.3824, 0.4451, 0.6904], ["Sr", "1a", 0.4676, 0.5898, 0.5008], ["Sr", "1a", 0.5226, 0.6326, 0.3185], ["Sr", "1a", 0.6603, 0.7204, 0.9012], ["Sr", "1a", 0.6848, 0.801, 0.7186], ["Sr", "1a", 0.8238, 0.8909, 0.5278], ["Sr", "1a", 0.8713, 0.0465, 0.1902], ["Bi", "1a", 0.0212, 0.2485, 0.6094], ["Bi", "1a", 0.3383, 0.4038, 0.8598], ["Bi", "1a", 0.675, 0.6806, 0.1094], ["Bi", "1a", 0.8461, 0.9556, 0.3592], ["O", "1a", 0.0214, 0.6814, 0.1095], ["O", "1a", 0.0381, 0.526, 0.7933], ["O", "1a", 0.0817, 0.678, 0.9272], ["O", "1a", 0.0919, 0.0686, 0.295], ["O", "1a", 0.1524, 0.6894, 0.4186], ["O", "1a", 0.1639, 0.053, 0.5247], ["O", "1a", 0.1839, 0.4853, 0.5822], ["O", "1a", 0.2193, 0.1048, 0.6949], ["O", "1a", 0.231, 0.1444, 0.9131], ["O", "1a", 0.44, 0.6613, 0.8019], ["O", "1a", 0.4773, 0.8223, 0.0237], ["O", "1a", 0.5106, 0.0535, 0.1376], ["O", "1a", 0.5295, 0.212, 0.3041], ["O", "1a", 0.546, 0.5383, 0.1953], ["O", "1a", 0.5988, 0.1208, 0.7951], ["O", "1a", 0.6114, 0.8392, 0.4236], ["O", "1a", 0.6348, 0.2925, 0.9268], ["O", "1a", 0.6765, 0.5943, 0.6102], ["O", "1a", 0.7474, 0.2476, 0.4244], ["O", "1a", 0.7833, 0.0866, 0.635], ["O", "1a", 0.9076, 0.3078, 0.0813], ["O", "1a", 0.9231, 0.6827, 0.291]], "relaxed_in": "r²SCAN", "starting_structure": "a guess, made by putting other elements into another crystal's structure, and relaxing or resizing it with learned potentials"}, "values": {"gap_slope_with_pressure_meV_per_GPa": 34.4, "gap_slope_with_log_volume_eV": -3.0, "least_direct_gap_slope_with_log_volume_eV": -3.27, "hydrostatic_bulk_modulus_GPa": 87.0}, "ground_state": {"method": "r²SCAN", "program": "dft", "energy_above_hull_meV_per_atom": 0, "band_gap_eV": 2.06, "band_gap_with_spin_orbit_eV": 2.08, "magnetic_order": "none"}, "notes_on_the_results": {"notes": ["With 2% less and more volume (steps of 0.02 in ln V), and the shape and atoms relaxed, the pressure changes by +1.81 and −1.67 GPa, which is a bulk modulus of 87.0 GPa. Each 1% of volume changes a by 0.38%, b by 0.33% and c by 0.26%, and the angles too.", "The r²SCAN gap changes by +60 meV when squeezed and by −60 meV when stretched, so dE/d ln V is −3.00 eV and dE/dP is 34.4 meV per GPa.", "The least direct gap changes by +65 meV when squeezed and by −66 meV when stretched, so its dE/d ln V is −3.27 eV and its dE/dP is 37.6 meV per GPa."]}, "run_times": {"this_property": ["r²SCAN relaxation in a fixed cell, 9 runs (38 atoms, 60 k-points): from 89 s (4 steps) to 3.5 min (6 steps) on 16 vCPUs (AMD EPYC), summing to 22 min.", "r²SCAN single point with band energies, 3 runs (38 atoms, 16 k-points, bands at 54 k-points): 47 to 55 s each on 16 vCPUs (AMD EPYC), summing to 2.5 min.", "Together these used 6.5 vCPU-hours."]}}